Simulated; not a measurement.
{"formula": "CsPdGaF6", "space_group": "P312", "property": "orbital make-up of the electronic states", "method": {"name": "r²SCAN, with Löwdin's projections of the states", "program": "our DFT code", "known_error": "In our tests on 61 crystals, our DFT code and VASP agreed within 0.05 eV on a centre and 1 point on a share nine times in ten, but another choice of orbitals often changes a share by 10 to 60% of itself, and typically moves a centre by 0.1 eV, or by 0.3 for an early metal's d and 0.7 for a metal's p."}, "notes": ["Our DFT code projects the states on free atoms' orbitals, made orthogonal by Löwdin's method, and our own script averages over energy, so counts and shares are approximate.", "A shell's centre is the mean energy of the middle 80% of its filled states, over all its element's atoms, and its marks are the means around their 10% and 90% points. Its count includes its share of the bonds, so a formally empty shell has one too.", "What a shell has below the lowest energy that is counted, as in the 2s bands of N, O and F, is left out, so its count can be short.", "Energies are from the valence-band top, and states are counted down to −12 eV, or −17 for Cs 5p and Ga 4s. A shell may have gaps between its marks, so its centre is a mean and needn't be a level. Weight in a distant band can pull a mark far out, and the centre too.", "The shares of the highest filled and the lowest empty state are means over any states that are degenerate with them. Those within 0.3 eV can differ, since a flatter band nearby can outweigh that state.", "The rest of the states lies in shells that aren't named, such as most elements' outer s, or in no orbital, as between the atoms. Most metals' empty p shells aren't projected on, so their neighbours' counts and shares take in part of that weight.", "The empty d shell of Cs isn't projected on, so the other atoms' shares take in part of that weight.", "These states are calculated without spin–orbit coupling, which would split Cs 5p.", "The remaining notes are on the crystal's structure and ground state.", "r²SCAN can choose the wrong magnetic order, or give one to a crystal that really has none."], "caution": "The crystal's structure or ground state is in some doubt; see the notes after the results.", "values": {"filled_shells": {"Cs 5p": {"electrons_per_atom": 6.0, "centre_eV": -5.73, "lower_mark_eV": -6.1, "upper_mark_eV": -4.2}, "Pd 4d": {"electrons_per_atom": 8.3, "centre_eV": -1.37, "lower_mark_eV": -4.6, "upper_mark_eV": -0.1}, "Ga 4s": {"electrons_per_atom": 0.4, "centre_eV": -6.5, "lower_mark_eV": -6.7, "upper_mark_eV": -5.0}, "Ga 4p": {"electrons_per_atom": 0.5, "centre_eV": -4.66, "lower_mark_eV": -5.4, "upper_mark_eV": -2.9}, "F 2p": {"electrons_per_atom": 5.6, "centre_eV": -3.35, "lower_mark_eV": -5.3, "upper_mark_eV": -2.0}}, "shares_within_0.3_eV_of_the_valence_band_top_percent": {"Pd 4d": 61, "F 2p": 37, "the rest": 3}, "shares_within_0.3_eV_of_the_conduction_band_bottom_percent": {"Pd 4d": 76, "F 2p": 20, "Ga 4p": 1, "the rest": 3}, "shares_of_the_highest_filled_state_percent": {"Pd 4d": 53, "F 2p": 44, "the rest": 3}, "shares_of_the_lowest_empty_state_percent": {"Pd 4d": 77, "F 2p": 19, "Ga 4p": 1, "the rest": 3}}, "structure": {"cell": {"a": 5.494, "c": 6.465}, "sites": [["Cs", "1a", 0, 0, 0], ["Pd", "1d", "1/3", "2/3", 0.5], ["Ga", "1f", "2/3", "1/3", 0.5], ["F", "6l", 0.3932, 0.0382, 0.6675]], "relaxed_in": "r²SCAN", "starting_structure": "a calculated one from the Alexandria database"}, "ground_state": {"method": "r²SCAN", "program": "our DFT code", "energy_above_hull_meV_per_atom": 25, "magnetic_order": "antiferromagnetic"}, "notes_on_the_results": {"notes": ["The highest energy at which Cs 5p holds most of the states is −5.46 eV, and the next band begins 0.05 eV above that.", "The remaining notes are on the crystal's structure and ground state.", "Without a U, the gap in r²SCAN of a compound with moments on an open d shell can be several times too narrow."]}, "run_times": {"this_property": ["Our DFT code, r²SCAN single point with density of states (18 atoms, 6×6×6 k-mesh, 12×12×12 k-mesh for the density of states, spin-polarised): 2.3 min on 16 vCPUs (AMD EPYC)."]}}